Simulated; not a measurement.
{"series": "addition to dangling bonds, as the face changes (reaction: SiH₂(g) → SiH₂*; crystal: Si; cover of the other sites: H; site's atoms: Ge and Ge)", "what_changes": "the face", "about": "These values are gathered from the members' own records, and the series may have further members that aren't given here. A pair of members is compared in the methods that have both. The methods disagree on it if two put it in opposite orders, each by more than any stated margin, and it's otherwise too close to tell if one is within that margin. Signs are counted likewise. A percentage is null where the mean size is within the margin. Agreement between methods doesn't show that they're right.", "quantities": [{"quantity": "the largest rise on the whole way from the reactants to the products, any desorption included, in eV", "methods_and_checks": ["Plane-wave PAW DFT on slabs in the DFT code, with no zero-point terms. A learned potential proposed the structures, r²SCAN+rVV10 converged them, and any other method is a single point on those. This sort of step missed our check against measurements. Against the measured activation energy of acetylene's sticking on Si(001), with zero-point terms added and the lowest of our mechanisms, r²SCAN+rVV10 was 0.50 eV too low (311% of its size). On the same structures the error was 0.48 eV (302%) in HSE06-D3(BJ), 0.41 eV (255%) in rev-vdW-DF2, 0.01 eV (6%) in RPBE. An apparent activation energy of sticking is only a rough measure of the saddle's energy from the gas. RPBE has no dispersion term, so can put a state that dispersion binds, as it does a large adsorbed molecule, far too high. The methods' agreement is therefore also counted without it. A value “on a cluster” is a hybrid's on the slab, corrected to the named method on a cluster that is cut from it, and so isn't independent of that hybrid's."], "members": [{"member": "(001)-2×1, at the two atoms of one dimer (bare Ge and bare Ge)", "note": "No saddle was found. Its own record lists a doubt.", "r²SCAN+rVV10": 0.0}, {"member": "(110), at two bonded surface atoms (bare Ge and bare Ge)", "note": "No saddle was found. Its own record lists a doubt.", "r²SCAN+rVV10": 0.0}]}, {"quantity": "the reaction energy, in eV", "methods_and_checks": ["Plane-wave PAW DFT on slabs in the DFT code, with no zero-point terms. A learned potential proposed the structures, r²SCAN+rVV10 converged them, and any other method is a single point on those. This sort of step missed our check against measurements. Against the measured activation energy of acetylene's sticking on Si(001), with zero-point terms added and the lowest of our mechanisms, r²SCAN+rVV10 was 0.50 eV too low (311% of its size). On the same structures the error was 0.48 eV (302%) in HSE06-D3(BJ), 0.41 eV (255%) in rev-vdW-DF2, 0.01 eV (6%) in RPBE. An apparent activation energy of sticking is only a rough measure of the saddle's energy from the gas. RPBE has no dispersion term, so can put a state that dispersion binds, as it does a large adsorbed molecule, far too high. The methods' agreement is therefore also counted without it. A value “on a cluster” is a hybrid's on the slab, corrected to the named method on a cluster that is cut from it, and so isn't independent of that hybrid's."], "members": [{"member": "(001)-2×1, at the two atoms of one dimer (bare Ge and bare Ge)", "note": "Its own record lists a doubt.", "r²SCAN+rVV10": -3.47, "HSE06-D3(BJ)": -3.41, "rev-vdW-DF2": -2.98, "RPBE": -2.61, "ωB97M-V": -3.12}, {"member": "(110), at two bonded surface atoms (bare Ge and bare Ge)", "note": "Its own record lists a doubt.", "r²SCAN+rVV10": -3.02, "CCSD(T) on a cluster": -2.84, "HSE06-D3(BJ)": -2.98, "rev-vdW-DF2": -2.51, "RPBE": -2.12, "ωB97M-V on a cluster": -2.7}], "agreement": {"margin": 0.03, "all methods but RPBE and CCSD(T) on a cluster and ωB97M-V on a cluster": {"on_each_member's_sign": {"agree": 2, "disagree": 0}, "on_each_pair's_order": {"agree": 1, "disagree": 0}}, "all methods": {"on_each_member's_sign": {"agree": 2, "disagree": 0}, "on_each_pair's_order": {"agree": 1, "disagree": 0}}, "HSE06-D3(BJ) against r²SCAN+rVV10": {"on_each_member's_sign": {"agree": 2, "disagree": 0}, "on_each_pair's_order": {"agree": 1, "disagree": 0}, "mean_difference": 0.05, "mean_absolute_difference_as_percent_of_the_mean_size": 1.5, "mean_absolute_difference_in_changes_between_members_as_percent_of_their_mean_size": 4.4}, "rev-vdW-DF2 against r²SCAN+rVV10": {"on_each_member's_sign": {"agree": 2, "disagree": 0}, "on_each_pair's_order": {"agree": 1, "disagree": 0}, "mean_difference": 0.5, "mean_absolute_difference_as_percent_of_the_mean_size": 15.4, "mean_absolute_difference_in_changes_between_members_as_percent_of_their_mean_size": 4.4}, "RPBE against r²SCAN+rVV10": {"on_each_member's_sign": {"agree": 2, "disagree": 0}, "on_each_pair's_order": {"agree": 1, "disagree": 0}, "mean_difference": 0.88, "mean_absolute_difference_as_percent_of_the_mean_size": 27.1, "mean_absolute_difference_in_changes_between_members_as_percent_of_their_mean_size": 8.9}}}]}